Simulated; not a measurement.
{"formula": "CsTlHg2F8", "space_group": "P2/m", "property": "refractive index and optical absorption", "method": {"name": "r²SCAN by independent particles, moved to HSE06's gap, without excitons, local fields, phonons or spin–orbit coupling", "program": "dft", "known_error": "In our tests on 54 crystals with direct gaps over 1.2 eV, it missed the refractive index measured below the gap by 3% on average, while Abbe numbers were about a quarter too high, and absorption near the edge was often only half the measured."}, "notes": ["If p, d or f levels of Tl and Hg form a band edge, spin–orbit coupling mixes them, which can brighten a weak or forbidden transition, though not one that parity forbids, and can shrink the spread between polarisations.", "The onsets share the error of HSE06's gap. In our tests on 150 semiconductors to which it gave 1 to 4 eV, HSE06 missed the measured gap by 0.3 eV on average, and was up to about 1 eV too narrow in ionic ones.", "Coordinates of k are in the reciprocal axes of the conventional cell.", "The remaining notes are on the crystal's structure and ground state.", "The gap of a halide in r²SCAN is typically 25 to 35% too narrow, by our tests."], "caution": "Some of these results are doubtful; see the notes after them.", "values": {"refractive_index_at_long_wavelengths": 1.63, "electronic_permittivity": 2.66, "refractive_index_at_589_nm": 1.66, "refractive_index_at_589_nm_by_polarisation": {"along b": 1.62, "at 34° from a": 1.65, "at 38° from c": 1.71}, "birefringence_at_long_wavelengths": 0.087, "birefringence_at_589_nm": 0.091, "abbe_number": 33, "onset_of_direct_absorption_at_1_per_μm_eV": 4.27, "onset_above_band_gap_eV": 0.7, "onset_of_direct_absorption_at_10_per_μm_eV": 5.16, "direct_absorption_at_589_nm_per_μm": 0, "efficiency_of_an_ideal_solar_cell_0.5_μm_thick_by_direct_absorption_percent": 0.0}, "structure": {"cell": {"a": 5.564, "b": 4.313, "c": 9.156, "beta": 93.65}, "sites": [["Cs", "1a", 0, 0, 0], ["Tl", "1c", 0, 0, 0.5], ["Hg", "2n", 0.4838, 0.5, 0.7029], ["F", "2m", 0.2309, 0, 0.7033], ["F", "2m", 0.2668, 0, 0.3455], ["F", "2n", 0.2325, 0.5, 0.5211], ["F", "2n", 0.3078, 0.5, 0.1086]], "relaxed_in": "r²SCAN", "starting_structure": "a calculated one from the Alexandria database"}, "ground_state": {"method": "r²SCAN", "program": "dft", "energy_above_hull_meV_per_atom": 62, "magnetic_order": "none"}, "notes_on_the_results": {"notes": ["Every transition is moved up by 1.21 eV, which makes the least direct gap 4.24 eV, as in HSE06. The band gap in HSE06 is 3.57 eV, and without phonons nothing is absorbed between the two.", "The transition across r²SCAN's least direct gap, at a point near k = (0.09, 0, −0.06), is weak: its Kane energy 2|p|²/m is 0.15 eV, as a mean over polarisations. The first transition at that point whose mean Kane energy is 1 eV or more lies 2.26 eV higher.", "Some polarisation reaches 1 per μm at 4.24 eV, and at 4.36 eV all of them do, a spread of 0.12 eV. The first polarisation lies at 6° from c and the last at 24° from a, 75° apart.", "Up to 11 eV, the mean ε₂, smoothed by 0.1 eV, has peaks of 1.5 at 6.7 eV, 1.7 at 8.5 eV and 1.9 at 9.1 eV.", "Spin–orbit coupling, which is left out, narrows the least direct gap by 0.10 eV, and may move the onsets by as much.", "The remaining notes are on the crystal's structure and ground state.", "The crystal's relaxation began in space group P-1 with 12 atoms in the primitive cell, and ended within 0.03 Å of the higher symmetry of space group P2/m."]}, "run_times": {"this_property": ["HSE06 single point with band energies (12 atoms, 50 k-points, bands at 7 k-points): 32 s on 16 vCPUs (Intel Xeon).", "r²SCAN single point with independent-particle optics (12 atoms, 80 k-points, 40-point k-mesh for the optics, 103 bands, k·p interpolation between the k-points): 61 s on 4 vCPUs (Intel Xeon).", "r²SCAN single point with independent-particle optics (12 atoms, 80 k-points, 1 k-point for the optics, 22 empty bands): 31 s on 4 vCPUs (Intel Xeon).", "Together these used 15 vCPU-minutes."]}}